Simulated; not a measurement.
{"step": "MoO(NH3)Cl2* → MoO(HCl)(NH2)Cl*", "face": "β-Mo₂N(001)", "about": "Part of a network of reactions for the thermal atomic layer deposition of Mo2N on itself. The slab was cut from the crystal at rev-vdW-DF2's lattice (a = 4.244, c = 7.987 Å), and is 10.3 Å thick, with its lowest 67% of atoms held and Mo and N outermost. In rev-vdW-DF2 it had the lowest surface energy of 12 endings with the film's own formula, of 8 low-index faces that aren't polar, each in its smallest cell. In rev-vdW-DF2's tests of this slab with Cl, CO and an adatom, a finer k-mesh than the energies' moved an energy of adsorption by up to 0.03 eV (1.3%), a wider cell (where the site was the same) by 0.01 eV (0.4%), and more held layers by 0.01 eV (0.6%), where the percentages are of those energies' mean size. In rev-vdW-DF2 3.5% of the bulk crystal's phonon modes are imaginary, down to 125i cm⁻¹, so it may distort, though this slab didn't. By that functional's static energies this ending would take up more N wherever the film is stable, so a lone fragment here binds to a face that would probably be partly covered. Vibrations are taken on a rigid slab, so by the reduced mass the stretch of a bond to one of its N, other than H's, can be a quarter or more too low. The film is taken to be this form of the crystal, though it may grow in another, or be amorphous.", "method": "Plane-wave PAW DFT in our DFT code. rev-vdW-DF2 made the structures and vibrations, from starts that learned potentials proposed, and r²SCAN+rVV10, optB88-vdW and RPBE are single points on those structures. optB88-vdW is close kin to rev-vdW-DF2, so their agreement shows little, and RPBE has no dispersion, so it binds large fragments too weakly. A star marks what is adsorbed. Each fragment is alone in its cell on a clean face, where a film that grows is crowded and rough. Energies are electronic, with no zero-point energy unless they say so. The slab is Mo72N36, with its lowest 72 atoms held, in a cell of 1.08 nm² by 27.5 Å, with a dipole correction. Its k-mesh is 2×2 shifted for structures and 3×3 shifted for energies, which are extrapolated from a Gaussian smearing of 0.2 eV. Each energy had a search for lower electronic states. rev-vdW-DF2's also tested for a magnet, and the other methods have spin only where it found one. Wavenumbers are with the slab held still, so by the reduced mass the stretch of a bond to one of its atoms is too low, by up to about half where that atom is much the lighter. Reactants and products are each at their lowest found, and apart, from runs that aren't among those timed here. Atoms count as bonded within 1.22 times the sum of their covalent radii plus 0.1 Å, and hollows of different stacking aren't told apart.", "search": "The learned potential PET-MAD began 36 scans and 80 guesses with the bonds half made, and refined the lowest, which it also tried at 24 other places. Another learned potential climbed from 32 copies of the lowest tops. DFT tried 3 of the lowest paths, and a lower one may exist. Moves between sites and conformers are taken to be faster than the step. One calculator jumped between all these structures, which is the likely cause of any warning on its trajectory's energy.", "known_errors": ["Against 15 barriers of small molecules on Ru, Rh, Ir and NiAl, derived from measurements (three are those of functionals that match molecular beams, one of them RPBE), the mean absolute error was 0.41 eV (46% of the mean size) in rev-vdW-DF2, 0.50 (55%) in r²SCAN+rVV10, 0.35 (39%) in optB88-vdW and 0.16 (18%) in RPBE. On average rev-vdW-DF2 put the 7 from the gas 0.56 eV (77%) too low, the 5 splittings on the surface 0.29 eV (31%) too low and the 3 recombinations 0.28 eV (22%) too high. In rev-vdW-DF2, 29 differences between them of over 0.2 eV (0.87 on average) were 58% off, and 86% had the right sign. So rev-vdW-DF2 missed our pass mark (0.2 eV and 25%, with differences under 50% off and 85% right in sign). RPBE met it. Trends between faces are barely tested. No measured case had a halogen, a precursor or a large ligand, or was on Mo or a silicide.", "In all 26 whole reactions that were checked against tabulated enthalpies (of metal halides, carbonyls and RuO₄), all four methods put the way from the gaseous precursor to the film too far uphill, by a mean 1.6 to 1.9 eV a molecule (47% to 57% of the mean size). Their spread doesn't show this error, and how it's shared among the steps is unknown.", "A random 162 steps were searched again on PET-MAD alone, about three times as hard and from another seed. In rev-vdW-DF2 its top was over 0.1 eV lower (about 14% of a typical barrier) in 24, and that much higher in 11. Only 10 of the lower ones were converged saddles that lead to the products, and those were at most 0.5 eV lower.", "As a test of the program alone, VASP made r²SCAN+rVV10 single points on the same structures for 1099 steps of smaller fragments without spin. Its barriers differed from our DFT code's by a mean 0.004 eV (0.6% of their mean size), and by at most 0.03."], "outcome": "On the lowest proposed path DFT couldn't converge this step's saddle, so the barrier is only an estimate, which may be too high or too low. The top is no stationary point: DFT relaxed it with its reacting coordinates held where PET-MAD's path was highest, and with springs on any other bond within the adsorbate that was about to part. ", "reaction_energy_eV": {"r²SCAN+rVV10": 1.57, "optB88-vdW": 1.45, "RPBE": 1.39, "signs": "agree"}, "in_rev-vdW-DF2": {"apart": {"MoO(NH3)Cl2*": "Mo to 4 Mo; Cl to 1 Mo (×2); O to 1 Mo", "MoO(HCl)(NH2)Cl*": "Mo to 4 Mo; Cl to 1 Mo; N to 1 Mo; O to 1 Mo"}, "at_the_top": {"bonds_to_the_slab_Å": {"Mo1–Mo(s)": [2.77, 2.87, 2.92, 2.92], "Cl2–Mo(s)": [2.49], "N4–Mo(s)": [2.18]}, "own_bonds_Å": {"Mo1–Cl2": 2.42, "Mo1–Cl3": 2.62, "Mo1–N4": 2.13, "N4–H5": 1.03, "N4–H6": 1.03, "Cl3–H7": 1.32, "Mo1–O8": 1.86}, "bader_charge_e": -0.83, "bader_charges_e": {"Mo1": 1.16, "Cl2": -0.58, "Cl3": -0.31, "N4": -1.18, "H5": 0.34, "H6": 0.36, "H7": 0.32, "O8": -0.94}, "work_function_eV": {"clean": 4.15, "with_it": 3.68}, "d_band_centre_of_the_bonded_atoms_when_clean_eV": -0.3, "moment_of_the_cell_μB": 0.3, "largest_move_of_a_slab_atom_Å": 0.16, "wavenumbers_cm-1": "336i 19 54 86 106 120 131 184 199 204 259 276 290 398 449 494 603 625 726 807 1464 2495 3273 3381", "structure_Å": "Mo1 0.00 0.00 1.78; Cl2 1.64 1.72 2.22; Cl3 -1.33 0.94 3.84; N4 -1.55 -1.45 1.94; H5 -2.55 -1.27 2.12; H6 -1.29 -2.34 2.36; H7 -1.83 -0.24 3.53; O8 1.26 -1.37 1.78; Mo(s) 1.51 1.45 -0.25; Mo(s) -1.48 -1.52 -0.24; Mo(s) -1.38 1.34 -0.22; Mo(s) 1.45 -1.53 -0.16"}}, "doubts": ["Some of these results are doubtful; see the notes after them."], "notes_on_the_results": {"doubts": ["The top has a moment in r²SCAN+rVV10 that differs from rev-vdW-DF2's by over 2 μB, so that energy may include the slab's own magnetism."]}, "run_times": ["a search for a fragment's poses with the learned potential PET-MAD (116 atoms): 1,158 s on 16 vCPUs (AMD EPYC).", "a search for a step's saddles with the learned potential PET-MAD (116 atoms): 4,225 s on 16 vCPUs (AMD EPYC).", "rev-vdW-DF2 search for a saddle and its ends in our DFT code, with the learned potential PET-MAD choosing the steps, 2 runs (116 atoms): 704 to 6,227 s each on 16 vCPUs (AMD EPYC).", "rev-vdW-DF2 relaxation of a slab in our DFT code (108 atoms): 56 s on 16 vCPUs (AMD EPYC).", "rev-vdW-DF2 single point on a slab in our DFT code, with a search for lower electronic states, 2 runs (108 atoms): 31 to 1,487 s each on 16 vCPUs (AMD EPYC, Intel Xeon).", "r²SCAN+rVV10 single point on a slab in our DFT code, with a search for lower electronic states (108 atoms): 227 s on 16 vCPUs (AMD EPYC).", "optB88-vdW single point on a slab in our DFT code, with a search for lower electronic states (108 atoms): 95 s on 16 vCPUs (Intel Xeon).", "RPBE single point on a slab in our DFT code, with a search for lower electronic states (108 atoms): 122 s on 16 vCPUs (Intel Xeon).", "searches for saddles and their ends with a learned potential, and not DFT (116 atoms): 34 s on one shared H100.", "rev-vdW-DF2 single point on a slab in our DFT code, with a search for lower electronic states (116 atoms): 389 s on 32 vCPUs (AMD EPYC).", "r²SCAN+rVV10 single point on a slab in our DFT code, with a search for lower electronic states (116 atoms): 8,954 s on 32 vCPUs (Intel Xeon).", "optB88-vdW single point on a slab in our DFT code, with a search for lower electronic states (116 atoms): 596 s on 32 vCPUs (Intel Xeon).", "RPBE single point on a slab in our DFT code, with a search for lower electronic states (116 atoms): 215 s on 32 vCPUs (AMD EPYC).", "rev-vdW-DF2 force constants of an adsorbate by finite differences in our DFT code, 2 runs (116 atoms): 980 to 1,893 s each on 16 vCPUs (AMD EPYC, Intel Xeon)."]}